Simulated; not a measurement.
{"formula": "Pd6PtAu2", "space_group": "C2/m", "property": "relaxed structure and formation energy", "method": {"name": "r²SCAN", "program": "dft", "known_error": "On alloys and other crystals with few anions or none in our tests, it missed measured formation enthalpies by 0.05 eV per atom and volumes by 1.5% on average. Its competing phases and elements may have used any of our builds. Put on one zero, their energies agreed within 0.13 meV per atom in nine of ten, but about one magnetic run in fifty ended in another state."}, "notes": ["A learned potential took the relaxation's first steps, and DFT finished it. No distortion of lower symmetry was looked for, except any that an order of spins or orbitals brings, so the crystal may be unstable against one.", "The values with spin–orbit coupling rest on a further run, with no atom moved and the spins started along c. All the others leave it out.", "The hull is built from a list of measured and predicted phases of these elements, in the same method. Most of those were relaxed by a learned potential and then loosely by DFT, which in a few left the potential's cell as it was.", "In our tests the cohesive energies of 22 transition metals missed by 0.4 eV per atom on average, and a compound carries its elements' errors in proportion.", "The states at the Fermi level are averaged over about 0.1 eV.", "A label such as Pd1 counts that element's sites, in the structure's order.", "The formation energy is relative to fcc Pd (ferromagnetic in r²SCAN, unlike the real metal; the moments lower that metal by about 10 meV per Pd atom), fcc Pt and fcc Au.", "Our list of phases has no other structure of this formula, so none was compared."], "caution": "Some of these results are doubtful; see the notes after them.", "values": {"formation_energy_eV_per_atom": -0.045, "energy_above_hull_meV_per_atom": 16, "cohesive_energy_eV_per_atom": 4.17, "band_gap_eV": 0.0, "states_at_fermi_level_per_eV_per_atom": 1.11, "unenhanced_sommerfeld_coefficient_mJ_per_K2_per_mol_of_atoms": 2.61, "density_g_per_cm3": 14.58, "volume_Å3_per_atom": 15.54, "magnetic_order": "ferromagnetic", "kind_of_order_is_decided_in_this_method": false, "net_moment_μB_per_formula_unit": 2.2, "formation_energy_with_spin_orbit_eV_per_atom": -0.055, "band_gap_with_spin_orbit_eV": 0.0, "dimensions_of_bonding": 3, "is_polar": false, "nearest_neighbours_Å": {"Pd–Pd": 2.75, "Pd–Pt": 2.75, "Pd–Au": 2.8}, "neighbours": {"Pd1": "1 Pt at 2.77 Å, 6 Pd (4 at 2.79, 1 at 2.82 and 1 at 2.88 Å) and 5 Au (2 at 2.80, 1 at 2.82 and 2 at 2.84 Å) [cuboctahedron]", "Pd2": "8 Pd at 2.75 to 2.81 Å, 3 Pt (1 at 2.77 and 2 at 2.81 Å) and 1 Au at 2.80 Å [cuboctahedron]", "Pd3": "7 Pd at 2.75 to 2.82 Å, 2 Pt at 2.75 Å and 3 Au (2 at 2.83 and 1 at 2.87 Å) [cuboctahedron]", "Pt": "12 Pd (4 at 2.75, 4 at 2.77 and 4 at 2.81 Å) [cuboctahedron]", "Au": "9 Pd at 2.80 to 2.87 Å and 3 Au (1 at 2.81 and 2 at 2.82 Å) [cuboctahedron]"}, "shortest_distances_of_other_pairs_Å": {"Pt–Au": 3.93, "Pt–Pt": 3.96}, "lowest_mixture_of_other_formulas": [{"formula": "PdAu", "space_group": "I4_1/amd", "share_of_atoms": 0.444, "formation_energy_eV_per_atom": -0.111, "structure_is_from": "our own calculations"}, {"formula": "Pd3Pt", "space_group": "Cmmm", "share_of_atoms": 0.333, "formation_energy_eV_per_atom": -0.026, "structure_is_by_analogy": true}, {"formula": "Pd7Pt", "space_group": "Fm-3m", "share_of_atoms": 0.222, "formation_energy_eV_per_atom": -0.015, "structure_is_from": "Alexandria"}], "energy_above_that_mixture_meV_per_atom": 16}, "structure": {"cell": {"a": 8.869, "b": 3.957, "c": 8.415, "beta": 108.75}, "sites": [["Pd", "4i", 0.0032, 0, 0.6722], ["Pd", "4i", 0.3302, 0, 0.1076], ["Pd", "4i", 0.3391, 0, 0.7843], ["Pt", "2a", 0, 0, 0], ["Au", "4i", 0.3325, 0, 0.4416]], "relaxed_in": "r²SCAN", "before_relaxation": {"source": "a calculated one from the Alexandria database", "space_group": "C2/m", "cell": {"a": 8.934, "b": 3.994, "c": 8.475, "beta": 108.36}, "sites": [["Pd", "4i", 0.0023, 0, 0.672], ["Pd", "4i", 0.3311, 0, 0.1079], ["Pd", "4i", 0.338, 0, 0.7842], ["Pt", "2a", 0, 0, 0], ["Au", "4i", 0.3327, 0, 0.4415]]}}, "notes_on_the_results": {"notes": ["The relaxed crystal is itself among the listed phases, one from Alexandria.", "The magnetic order is undecided, since the lowest states are too close to rank with confidence. DFT often gives a metal weak moments that the real one lacks, so this one's may not be real.", "Its states at the Fermi level have no value with spin–orbit coupling, since the ground state and the further runs with it and without it don't all have the same net moment, which may or may not be the coupling's doing.", "The moments vanish in a run with spin–orbit coupling, so the magnetic order that is given may exist only without it."]}, "run_times": {"relaxation_and_ground_state": ["The learned potential PET-MAD, first guess at the structure, which DFT may not use (9 atoms): 12 s on 4 vCPUs (AMD EPYC).", "r²SCAN single point, 2 runs (9 atoms): 11 s (240 k-points, light settings) and 16 s (72 k-points, spin-polarised) on 4 vCPUs (AMD EPYC).", "r²SCAN single point, 38 runs (spin-polarised): from 8 s (9 atoms, 240 k-points, light settings) to 47 s (18 atoms, 392 k-points) on 16 vCPUs, summing to 11 min.", "r²SCAN relaxation, 4 runs (spin-polarised, 4 steps): from 21 s (9 atoms, 288 k-points) to 83 s (18 atoms, 392 k-points) on 16 vCPUs (AMD EPYC), summing to 3.0 min.", "r²SCAN single point, 16 runs (18 atoms, spin-polarised, light settings): from 55 s to 86 s (both of those: 120 k-points) on 16 vCPUs (AMD EPYC), summing to 19 min.", "r²SCAN single point with band energies (9 atoms, 784 k-points, bands at 432 k-points, spin-polarised): 37 s on 16 vCPUs (AMD EPYC).", "r²SCAN single point with density of states (9 atoms, 144 k-points, 1,152-point k-mesh for the density of states, spin-polarised): 33 s on 16 vCPUs (AMD EPYC).", "r²SCAN+SOC single point with density of states, 2 runs (9 atoms, 144 k-points, 1,152-point k-mesh for the density of states): 71 to 75 s each on 16 vCPUs (AMD EPYC).", "r²SCAN+SOC single point with density of states (9 atoms, 144 k-points, 1,152-point k-mesh for the density of states): 5.3 min on 32 vCPUs (AMD EPYC).", "Together these used 13 vCPU-hours."]}}